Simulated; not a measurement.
{"subject": "wurtzite CdS with In on 1.39% of the Cd sites (2.8×10²⁰ cm⁻³)", "series": ["Dopants on 1.39% of the Cd sites of wurtzite CdS (2.8×10²⁰ cm⁻³)", "In on Cd in wurtzite CdS"], "host": {"name": "wurtzite CdS", "space_group": "P6_3mc", "conventional_vectors_ang": {"a": [2.072, 3.588, 0.0], "b": [2.072, -3.588, 0.0], "c": [0.0, 0.0, -6.736]}, "about": "Its lattice was relaxed beforehand in our DFT code, with r²SCAN+rVV10.", "conduction_edge_at": "Γ", "valence_edge_at": "Γ"}, "cell": {"about": "One neutral dopant in a periodic cell with the undoped lattice, so the dopants form an ordered array, all of them substitutional, with no pairs, clusters or compensating defects. It doesn't show whether so much can be dissolved, or how much of it would be active in a real sample. In particular, one neutral dopant can't form a negative DX centre by taking another's electron.", "formula": "Cd71S72In", "nearest_dopants_apart_ang": 14.4, "vectors_ang": [[0.0, 14.354, 0.0], [-12.431, 7.177, 0.0], [0.0, 0.0, 20.208]]}, "structure": {"method": "r²SCAN in VASP 6.6.1 (our patched build), on a k-mesh of 3×3×3, through Γ, with our own optimiser. PBEsol first relaxed 6 starts with no symmetry in a cell of 72 atoms: the dopant on its site, with its neighbours moved out or in, with a bond broken in either of two ways, and shaken. r²SCAN then relaxed the lowest few there, each with the symmetry that it nearly had, and the best once more with no symmetry and a bond stretched. The lowest, and up to three others that might be lower at this concentration, were then relaxed in this cell. A form with less symmetry is taken only if it's lower by about 0.03 eV. In r²SCAN, a dopant whose valence differs from the replaced atom's began with a moment, and unless one is given lost it, or was lower without it. A hybrid's own relaxation, which wasn't run, might trap a carrier that this leaves free.", "site": "Cd site, beside 4 S", "point_group": "3m", "keeps_the_site's_symmetry": true, "dopant's_move_ang": 0.0, "bonds_ang": ["S 2.491", "S 2.491", "S 2.491", "S 2.495"], "the_replaced_atom's_bonds_ang": ["S 2.532", "S 2.532", "S 2.532", "S 2.538"], "atoms_near_the_dopant_ang": ["In 0.000 0.000 0.000", "S 0.000 2.352 -0.820", "S -2.037 -1.176 -0.820", "S 2.037 -1.176 -0.820", "S 0.000 0.000 2.495", "Cd 0.000 2.426 3.380", "Cd -2.101 -1.213 3.380", "Cd 2.101 -1.213 3.380", "Cd 0.000 2.397 -3.409", "Cd -2.076 -1.198 -3.409", "Cd 2.076 -1.198 -3.409", "Cd -2.101 3.603 0.012", "Cd 4.170 0.018 0.012", "Cd 2.101 3.603 0.012", "Cd -2.070 -3.620 0.012", "Cd -4.170 0.018 0.012", "Cd 2.070 -3.620 0.012", "S 0.000 0.000 -4.197"]}, "lattice_strain": {"method": "r²SCAN in VASP 6.6.1 (our patched build): the doped cell's stress, less the undoped cell's and corrected for the plane waves' cutoff and the forces left on its atoms, over the host's stiffness. This is the strain that would free the cell, to first order, averaged over the dopant's orientations. It includes the free carriers' own effect. The bands below are at the undoped lattice, and the gap's further change is the undoped host's under this strain, in r²SCAN.", "known_error": "Against measured lattices, for 17 dopants in Si, Ge, diamond, GaAs, GaSb and two oxides, the median error in the strain over the dopants' density was 0.25 Å³, or 9%, with every sign right, which passed our check. In those oxides, Nb's in SrTiO₃ was 1% too large, and Sn's in In₂O₃ 37% too small. It has no layered host.", "mean_linear_strain_percent": 0.087, "by_axis_percent": {"across c": 0.056, "along c": 0.148}, "linear_strain_over_the_dopants'_density_ang3": 3.13, "gap's_further_change_eV": -0.008}, "bands": {"method": "Each method is a self-consistent run in VASP 6.6.1 (our patched build) on the structure above, with a Gaussian smearing of 0.08 eV and no spin–orbit coupling. Our own script unfolds its orbitals by projecting them on the host's Bloch states. A doped cell's band edge is where most of the weight of the host's edge state has gone, so the dopant's own states may lie in the gap beyond it. Where the dopant splits degenerate states, an edge or valley is the mean of those that fold onto one k-point of the cell. Changes are from the same cell with no dopant, and an edge's own shift is against the mean potential at the cores of the host's atoms beyond the dopant's neighbours. A share on an atom is that of the weight within all the atoms' spheres. Carriers count as free where over half of their orbital (or 35%, if that gives a whole number of them) lies on the host's few states nearest the edge, or nearly all on its nearest dozen, and the edge itself holds some. Two filled orbitals that share one such state evenly count as one. The plane waves reach 330 eV, with the PAW files Cd_GW, In_d_GW and S_GW. The undoped host's Fermi surface for that many carriers comes from fine k-meshes of its primitive cell, in the same method, at 0 K, and gives the rigid bands' values. The unfolded band's shift and slope at one pair of k-points then give the values with the dopant, and those with the same carriers in a uniform background in its place. Those points lie away from the array's Bragg planes, on HSE06's surface for the nearest of 0.5, 1, 2 or 3 carriers in the cell. An ordered array also slows an orbital just by mixing in the host's states that it folds nearby, as a random alloy wouldn't. So the slope is divided by that which the same mixture of up to 14 of the nearest would have in the rigid bands. The Fermi level and the edges keep the array's repulsion between those states, except among nearly level ones, whose mean is taken. The optical mass is ne²/ε₀ωp², with ωp unscreened, so a measured plasma edge lies lower by about √ε∞. It has no enhancement by phonons. None of these functionals has the carriers' dynamical screening, which narrows a real doped crystal's gap, and only the hybrid has part of their exchange. The absorption edge is the lowest vertical transition that the carriers don't block, whether or not it's allowed, with no excitons or band tails. The band that holds no carriers is taken to shift as its edge does. The array folds host states near the conduction edge onto each other, and the dopant's self-consistent potential mixes them. The scattering potential is the root-mean-square matrix element between those that first become nearly level, about 0.46 eV from the edge and 0.31 Å⁻¹ apart, times the cell's volume. Where a second band is nearly level at the same wavevector, the mean includes the element with it too, which may be zero by symmetry. In the Born approximation the rate of scattering between them goes as its square. It isn't a mobility, and says nothing of scattering between other states. It's left out where the dopant mixes them strongly with further levels.", "known_error": "The masses missed our check against measured plasma energies: for 10 pairs of host and dopant, HSE06's median error was 32%, and the meta-GGAs' 19 to 34%. In HSE06, Mo in In₂O₃ got no mass, and counts as a miss. P in Ge was within 1%, Sn in In₂O₃ about 10% too light, C in GaAs 45% too heavy, and Nb in SrTiO₃ 65% too light. Two labs' masses for Al in ZnO themselves differ by a factor of 1.8. The rise of the absorption edge, or of the Fermi level over the valence edge, missed our check: for 10 donors in oxides and GaN, HSE06's was always above the measured one, by a median of 0.24 eV, or 82%, and the meta-GGAs' by 0.23 to 0.29 eV. It had the right order in 39 of the 41 pairs of one lab's samples that differ by over 0.05 eV. The gap's narrowing by carriers missed our check: for Si in β-Ga₂O₃ and Zn in GaAs, HSE06 gave only about 12% of that inferred from measurements, and the meta-GGAs about 5%. In our tests on F in ZnO and Al in Si, a cutoff of 620 eV with finer grids moved the meta-GGAs' change of gap, Fermi level and mass by at most 1%. For Al in 54 atoms of Si, a finer k-mesh moved HSE06's by 3%, 1% and under 1%. The array's shape matters. For 147 dopants in two shapes of cell, scaled to one concentration, r²SCAN's change of gap differed by a median of 0.012 eV (28% of it), and for one in ten by over 0.04 eV, or more than its own size. Between two shapes of cell, for 120 donors and acceptors in r²SCAN, the dopant's effect on the Fermi level differed by a median of 0.006 eV (2% of its depth), and for one in ten by over 0.04 eV (9%). Its effect on the mass differed by under 4% of the mass for nine in ten.", "r²SCAN, a meta-GGA": {"k_mesh": "3×3×3, through Γ", "spin": "It was run without spin.", "outcome": "Each dopant gives 1 free electron to the host's conduction band, or 2.8×10²⁰ cm⁻³.", "undoped_gap_eV": 1.659, "gap_change_eV": -0.037, "conduction_edge": {"shift_eV": -0.058, "weight_kept_percent": 98, "on_the_dopant_percent": 3.2}, "valence_edge": {"shift_eV": -0.021, "weight_kept_percent": 99, "on_the_dopant_percent": 0.0, "split_between": [{"shift_eV": -0.25, "weight_percent": 7}, {"shift_eV": -0.002, "weight_percent": 91}]}, "free_electrons": {"with_the_dopant": {"fermi_level_above_the_conduction_edge_eV": 0.663, "fermi_level_above_the_valence_edge_eV": 2.285, "absorption_edge's_rise_eV": 0.715, "optical_mass_in_electron_masses": 0.312, "unscreened_plasma_energy_eV": 1.11}, "undoped_in_a_uniform_background": {"gap_change_eV": -0.008, "fermi_level_above_the_conduction_edge_eV": 0.68, "absorption_edge's_rise_eV": 0.76, "optical_mass_in_electron_masses": 0.304, "unscreened_plasma_energy_eV": 1.12}, "undoped_with_rigid_bands": {"fermi_level_above_the_conduction_edge_eV": 0.679, "absorption_edge's_rise_eV": 0.767, "optical_mass_in_electron_masses": 0.304, "optical_mass_by_axis": {"across c": 0.314, "along c": 0.286}, "unscreened_plasma_energy_eV": 1.12, "states_at_the_fermi_level_per_eV_cm3": 8.2e+20}, "rigid_bands'_change_with_spin_orbit_coupling": {"fermi_level's_depth_eV": -0.001, "optical_mass_percent": 0}}, "band_at_the_fermi_surface": {"slope_over_the_undoped_band's": 0.97, "with_only_the_seven_nearest_put_down_to_the_array": 0.97, "with_the_array's_own_slowing": 0.94, "weight_kept_percent": 92, "on_the_dopant_percent": 6.0, "mostly_in_its_shell": "s", "on_the_replaced_atom_when_undoped_percent": 0.7}, "scattering_potential_for_electrons_eV_ang3": 220.0}, "TASK, a meta-GGA made for band gaps": {"k_mesh": "3×3×3, through Γ", "spin": "It was run without spin.", "outcome": "Each dopant gives 1 free electron to the host's conduction band, or 2.8×10²⁰ cm⁻³.", "undoped_gap_eV": 2.785, "gap_change_eV": -0.069, "conduction_edge": {"shift_eV": -0.089, "weight_kept_percent": 95, "on_the_dopant_percent": 4.6}, "valence_edge": {"shift_eV": -0.019, "weight_kept_percent": 99, "on_the_dopant_percent": 0.0}, "free_electrons": {"with_the_dopant": {"fermi_level_above_the_conduction_edge_eV": 0.524, "fermi_level_above_the_valence_edge_eV": 3.24, "absorption_edge's_rise_eV": 0.543, "optical_mass_in_electron_masses": 0.372, "unscreened_plasma_energy_eV": 1.01}, "undoped_in_a_uniform_background": {"gap_change_eV": -0.025, "fermi_level_above_the_conduction_edge_eV": 0.574, "absorption_edge's_rise_eV": 0.638, "optical_mass_in_electron_masses": 0.33, "unscreened_plasma_energy_eV": 1.08}, "undoped_with_rigid_bands": {"fermi_level_above_the_conduction_edge_eV": 0.571, "absorption_edge's_rise_eV": 0.66, "optical_mass_in_electron_masses": 0.331, "optical_mass_by_axis": {"across c": 0.345, "along c": 0.305}, "unscreened_plasma_energy_eV": 1.07, "states_at_the_fermi_level_per_eV_cm3": 8.9e+20}}, "band_at_the_fermi_surface": {"slope_over_the_undoped_band's": 0.89, "with_only_the_seven_nearest_put_down_to_the_array": 0.88, "with_the_array's_own_slowing": 0.8, "weight_kept_percent": 75, "on_the_dopant_percent": 12.0, "mostly_in_its_shell": "s", "on_the_replaced_atom_when_undoped_percent": 0.7}, "scattering_potential_for_electrons_eV_ang3": 320.0}, "LAK, a meta-GGA made for gaps and bonding": {"k_mesh": "3×3×3, through Γ", "spin": "It was run without spin.", "outcome": "Each dopant gives 1 free electron to the host's conduction band, or 2.8×10²⁰ cm⁻³.", "undoped_gap_eV": 2.002, "gap_change_eV": -0.034, "conduction_edge": {"shift_eV": -0.055, "weight_kept_percent": 98, "on_the_dopant_percent": 3.2}, "valence_edge": {"shift_eV": -0.021, "weight_kept_percent": 99, "on_the_dopant_percent": 0.0, "split_between": [{"shift_eV": -0.246, "weight_percent": 8}, {"shift_eV": -0.001, "weight_percent": 90}]}, "free_electrons": {"with_the_dopant": {"fermi_level_above_the_conduction_edge_eV": 0.609, "fermi_level_above_the_valence_edge_eV": 2.577, "absorption_edge's_rise_eV": 0.661, "optical_mass_in_electron_masses": 0.325, "unscreened_plasma_energy_eV": 1.09}, "undoped_in_a_uniform_background": {"gap_change_eV": 0.0, "fermi_level_above_the_conduction_edge_eV": 0.625, "absorption_edge's_rise_eV": 0.711, "optical_mass_in_electron_masses": 0.316, "unscreened_plasma_energy_eV": 1.1}, "undoped_with_rigid_bands": {"fermi_level_above_the_conduction_edge_eV": 0.625, "absorption_edge's_rise_eV": 0.711, "optical_mass_in_electron_masses": 0.316, "optical_mass_by_axis": {"across c": 0.325, "along c": 0.299}, "unscreened_plasma_energy_eV": 1.1, "states_at_the_fermi_level_per_eV_cm3": 8.5e+20}}, "band_at_the_fermi_surface": {"slope_over_the_undoped_band's": 0.97, "with_only_the_seven_nearest_put_down_to_the_array": 0.97, "with_the_array's_own_slowing": 0.94, "weight_kept_percent": 92, "on_the_dopant_percent": 6.0, "mostly_in_its_shell": "s", "on_the_replaced_atom_when_undoped_percent": 0.7}, "scattering_potential_for_electrons_eV_ang3": 240.0}, "no_result": {"HSE06": "It wasn't run in this cell."}, "agreement": "The methods agree on the number of free carriers. At the undoped lattice the gap narrows in r²SCAN, TASK and LAK. Against the rigid bands', the optical mass changes by no more than 8% in r²SCAN and LAK, and rises in TASK. That difference may be due to the correction for the array, rather than to the functionals."}, "run_times": ["PBEsol relaxation of a doped cell in VASP, 6 runs (72 atoms): 478 to 1,381 s each on 8 vCPUs (AMD EPYC, Intel Xeon).", "r²SCAN relaxation of a doped cell in VASP, 3 runs (72 to 144 atoms): 1,883 to 3,662 s each on 32 vCPUs (AMD EPYC, Intel Xeon).", "r²SCAN bands of the doped cell in VASP (144 atoms): 4,339 s on 32 vCPUs (AMD EPYC).", "r²SCAN bands of the undoped cell in VASP (144 atoms): 1,993 s on 32 vCPUs (AMD EPYC).", "r²SCAN bands of the undoped cell with carriers in a uniform background in VASP (144 atoms): 2,846 s on 32 vCPUs (AMD EPYC).", "TASK bands of the doped cell in VASP (144 atoms): 3,352 s on 32 vCPUs (Intel Xeon).", "TASK bands of the undoped cell in VASP (144 atoms): 6,818 s on 32 vCPUs (Intel Xeon).", "TASK bands of the undoped cell with carriers in a uniform background in VASP (144 atoms): 1,752 s on 32 vCPUs (AMD EPYC).", "LAK bands of the doped cell in VASP (144 atoms): 3,769 s on 32 vCPUs (AMD EPYC).", "LAK bands of the undoped cell in VASP (144 atoms): 3,394 s on 32 vCPUs (AMD EPYC).", "LAK bands of the undoped cell with carriers in a uniform background in VASP (144 atoms): 3,995 s on 32 vCPUs (AMD EPYC).", "r²SCAN stress of the doped cell in VASP (144 atoms): 6,079 s on 32 vCPUs (AMD EPYC).", "r²SCAN stress of the undoped cell in VASP (144 atoms): 5,364 s on 32 vCPUs (AMD EPYC)."]}